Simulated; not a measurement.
{"formula": "Co2TiAl", "space_group": "Fm-3m", "property": "relaxed structure and ground state", "method": {"name": "PBE", "program": "dft", "in_general": "The crystal is relaxed with density functional theory in a plane-wave PAW code, using PBE, a GGA functional, with spin. DFT starts from a learned potential's guess (PET-MAD or PET-OMat) where that lies near the starting structure, and from the starting structure too where the guess goes far. A few collinear magnetic orders are tried wherever a moment survives, and the relaxation keeps the starting symmetry unless such an order lowers it. All this is at 0 K, for perfectly ordered crystals, without zero-point energy, spin–orbit coupling, a Hubbard U or long-range dispersion forces."}, "structure": {"cell": {"a": 5.832}, "sites": [["Co", "8c", 0.25, 0.25, 0.25], ["Ti", "4a", 0, 0, 0], ["Al", "4b", 0.5, 0.5, 0.5]], "relaxed_in": "PBE", "starting_structure": "a calculated one from the Materials Project", "before_relaxation": {"space_group": "Fm-3m", "cell": {"a": 5.799}, "sites": [["Co", "8c", 0.25, 0.25, 0.25], ["Ti", "4a", 0, 0, 0], ["Al", "4b", 0.5, 0.5, 0.5]]}}, "values": {"volume_Å3_per_atom": 12.4, "density_g_per_cm3": 6.45, "formation_energy_eV_per_atom": -0.619, "band_gap_eV": 0.0, "magnetic_order": "ferromagnetic", "net_spin_moment_μB_per_formula_unit": 1.0, "largest_atomic_spin_moment_μB": 0.63}, "notes_on_the_results": {"notes": ["Relaxed Co₂TiAl: space group Fm-3m, 4 atoms in the primitive cell, 12.40 Å³ per atom, 6.45 g/cm³", "Neighbours: Co has 4 Ti at 2.53 Å, 4 Al at 2.53 Å and 6 Co at 2.92 Å. Ti has 8 Co at 2.53 Å and 6 Al at 2.92 Å. Al has 8 Co at 2.53 Å and 6 Ti at 2.92 Å.", "Formation energy: −0.619 eV per atom, from ferromagnetic hcp Co (space group P6_3/mmc), hcp Ti (space group P6_3/mmc) and fcc Al (space group Fm-3m).", "Magnetism: ferromagnetic, with a net moment of 1.00 μB per formula unit (μ₀M = 0.235 T). The moments within atomic spheres, whose radii are about 0.4 of each atom's shortest bond and so grow with it, are Co 0.63, Ti −0.12 μB.", "This is the lowest state found from seven collinear starts. On the structure relaxed from parallel spins, rougher runs with fewer k-points give the states these energies in meV per Co, by the share of Co–Co pairs that are opposed: parallel, 0; 1/3 at 2.92 Å, +7.3; 2/3 at 2.92 Å (0.4 μB on Co), +28; no moments, +37. With each relaxed and with the full k-points, the best other state lies 10.8 meV per Co higher.", "Band gap (PBE): none, so it is a metal. The density of states at the Fermi level, averaged over about 0.1 eV, is 0.36 per eV per atom. Its spin polarisation is 99%, in favour of the majority spin. It is a half-metal: the minority spin has a gap of 0.42 eV, with the Fermi level 0.27 eV above the gap's lower edge."]}, "run_times": {"this_calculation": ["PBE single point, 6 runs: from 3 s (4 atoms, 864 k-points, spin-polarised, light settings) to 85 s (8 atoms, 2,048 k-points, spin-polarised) on 4 vCPUs, summing to 2.3 min.", "PBE relaxation, 3 runs (spin-polarised): from 8 s (4 atoms, 16×16×16 k-mesh, 4 steps) to 34 s (8 atoms, 392 k-points, 5 steps) on 4 vCPUs, summing to 60 s.", "PBE relaxation (8 atoms, 2,048 k-points, spin-polarised, 4 steps): 15 s on 16 vCPUs (AMD EPYC).", "PBE single point, 5 runs (spin-polarised, light settings): from 5 s (8 atoms, 432 k-points) to 39 s (4 atoms, 9×9×9 k-mesh) on 4 vCPUs, summing to 92 s.", "PBE single point (8 atoms, 432 k-points, spin-polarised, light settings): 23 s on 16 vCPUs (AMD EPYC).", "PBE single point with band energies, 2 runs (4 atoms, 16×16×16 k-mesh, spin-polarised): 21 s (bands at 5 k-points) and 23 s (bands at 145 k-points) on 4 vCPUs (Intel Xeon).", "Together these used 32 vCPU-minutes."]}}